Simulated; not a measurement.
{"formula": "EuB6", "space_group": "Pm-3m", "property": "relaxed structure and ground state", "method": {"name": "LAK", "program": "VASP 6.6.1", "in_general": "The crystal is relaxed with density functional theory in VASP, a plane-wave PAW code, using LAK, a meta-GGA functional, with spin. DFT starts from a learned potential's guess (PET-MAD or PET-OMat) where that lies near the starting structure, and from the starting structure too where the guess goes far. A few collinear magnetic orders are tried wherever a moment survives, and the relaxation keeps the starting symmetry unless such an order lowers it. All this is at 0 K, for perfectly ordered crystals, without zero-point energy, spin–orbit coupling, a Hubbard U or long-range dispersion forces. VASP gives the energies, forces and stresses, and our own optimiser moves the atoms and the cell, with the stress corrected for the finite cutoff."}, "notes": ["Eu's 4f electrons are in the valence. Functionals often place such levels poorly, and we haven't tested LAK on them."], "caution": "Some of these results are doubtful; see the notes after them.", "structure": {"cell": {"a": 4.174}, "sites": [["Eu", "1a", 0, 0, 0], ["B", "6f", 0.2021, 0.5, 0.5]], "relaxed_in": "LAK", "starting_structure": "a measured one from the Crystallography Open Database", "before_relaxation": {"space_group": "Pm-3m", "cell": {"a": 4.19}, "sites": [["Eu", "1a", 0, 0, 0], ["B", "6f", 0.2043, 0.5, 0.5]]}}, "values": {"volume_Å3_per_atom": 10.39, "density_g_per_cm3": 4.95, "formation_energy_eV_per_atom": -0.513, "band_gap_eV": 0.0, "magnetic_order": "ferromagnetic", "net_spin_moment_μB_per_formula_unit": 6.9, "largest_atomic_spin_moment_μB": 6.77}, "measured": ["Measured at an unlisted temperature: a = 4.190 Å (Tarascon et al., Solid State Communications, 1981; COD 1008905). The relaxed volume is 1.1% smaller. In the measured cell, the relaxed fractional coordinates put every atom within 0.01 Å of its measured place."], "notes_on_the_results": {"notes": ["Relaxed EuB₆: space group Pm-3m, 7 atoms in the primitive cell, 10.39 Å³ per atom, 4.95 g/cm³", "Neighbours: Eu has 24 B at 3.07 Å. B has 5 B (1 at 1.69 and 4 at 1.76 Å) and 4 Eu at 3.07 Å.", "Formation energy: −0.513 eV per atom, from hcp Eu (space group P6_3/mmc, ferromagnetic in LAK; LAK puts this form 55 meV per atom lower than bcc Eu) and α-rhombohedral B (space group R-3m).", "Magnetism: undecided, since the lowest states are too close to rank with confidence. One has opposed spins and no net moment, and the results here are for another, which is ferromagnetic, with a net moment of 6.90 μB per formula unit (μ₀M = 1.105 T). The moments within atomic spheres, whose radii are about 0.4 of each atom's shortest bond and so grow with it, are Eu 6.77 μB.", "This is the lowest state found from five collinear starts. On the structure relaxed from parallel spins, rougher runs with fewer k-points give the states these energies in meV per Eu, by the share of Eu–Eu pairs that are opposed: parallel, 0; 1/3 at 4.17 Å, +3.0; 2/3 at 4.17 Å, +7.0; 5/6 at 4.17 Å, +7.7; all at 4.17 Å, +9.9. With the full k-points, and relaxed only where that promised a gain, the best other state lies 3.8 meV per Eu higher.", "Band gap (LAK): none, so it is a metal. Its electrons could fill whole bands, but these overlap the next by at least 0.70 eV. The density of states at the Fermi level, averaged over about 0.1 eV, is 0.24 per eV per atom. Its spin polarisation is 85%, in favour of the majority spin."]}, "run_times": {"this_calculation": ["VASP, LAK single point, 10 runs (spin-polarised): from 73 s (7 atoms, 500 k-points, light settings) to 27 min (28 atoms, 128 k-points, light settings) on 4 vCPUs (Intel Xeon), summing to 71 min.", "VASP, LAK single point (14 atoms, 432 k-points, spin-polarised): 10 min on 16 vCPUs (AMD EPYC).", "The learned potential PET-OMat, finite-difference Hessian to precondition DFT's relaxation (7 atoms): 11 s on 4 vCPUs (AMD EPYC).", "VASP, LAK relaxation (7 atoms, 7×7×7 k-mesh, spin-polarised, 5 steps): 4.3 min on 4 vCPUs (Intel Xeon).", "VASP, LAK single point with band energies (7 atoms, 864 k-points, bands at 78 k-points, spin-polarised): 5.2 min on 4 vCPUs (Intel Xeon).", "Together these used 8.1 vCPU-hours."]}}